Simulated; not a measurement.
{"what": "The passage of one Mo atom through graphene with a six-atom hole (one ring) whose 6 rim atoms each carry one F.", "series": ["Metals through graphene with a six-atom hole (one ring) whose 6 rim atoms each carry one F (the metal changes)", "Mo through openings in graphene (the opening changes)"], "method": "Plane-wave PAW DFT in our DFT code, with a smooth cutoff about 570 eV, Gaussian smearing of 0.05 eV, a dipole correction and a search for lower electronic states at each minimum and top. Structures, and every value that names no other method, are from r²SCAN+rVV10 on a shifted 2×2 k-mesh, at its own lattice constant. The values of HSE06+rVV10, rev-vdW-DF2, RPBE are single points at those structures, and not their own minima or saddles. HSE06's rVV10 has our DFT code's own fitted damping. RPBE has no dispersion. Each value under energies includes the change that r²SCAN+rVV10 gave on a shifted 4×4 k-mesh. The periodic cell is neutral, with one guest, and the sheet free-standing, with no substrate, metal film or field. Energies are static, with no zero-point or thermal terms, and with collinear spin and no spin–orbit coupling.", "search": "The learned potential PET-MAD-S 1.6 proposed the structures: it dropped the atom on up to ten spots of each face (or of one, where they're alike) and put it at 16 random places in the sheet, all within 2.3 Å of the defect's middle, and relaxed 1 way through, of which 1 had its minima relaxed in DFT. The minima and tops given here were then relaxed in r²SCAN+rVV10, with every atom free and the cell fixed, the tops by a climbing elastic band. The atom was also dropped into the widest channel in r²SCAN+rVV10 itself. The path is the lowest over all those hops, which may be joined through copies by symmetry. Hops that looked far lower than the highest weren't climbed. No path was tried on which the atom stays behind in place of one of the sheet's, so a lower route may exist.", "lab_check": "The barriers are unchecked, as we found no measured one for a metal's passage through a known opening. Against related measurements, mostly on supported sheets or bulk crystals, r²SCAN+rVV10 missed two of our marks. Taking a top under the free atom's energy plus 0.3 eV as passable, it gave 4 of 5 reported outcomes (3 of them inferred with DFT's help), but not the only one that was blocked, Au at bilayer silica. For K on graphene it gave a binding 46% (0.46 eV) stronger, and a height just over 7% lower, than those on graphite, against marks of 25% and 7%. It met our marks on 6 bond lengths in graphene's holes (1.2% off on average; 4 are EXAFS fits of N-doped carbon powders) and on adatoms' sites and magnetism (5 of 6 right, but not Co's site).", "known_errors": "The search can miss a lower path or minimum. A second one, with other random starts and twice the effort, moved 5 of 58 random cases' barriers by over 0.1 eV: one down by 0.4 eV (53%), and four up by 8 to 14%. Another learned potential led DFT to a barrier over 0.1 eV lower in 2 of 27 (by 4 to 5%), and to such a deeper minimum in 1 of 28 (by 7% of its binding). Cells about twice as large moved 10 barriers by 0.05 eV on average (1.5% of their mean, but 45% of the smallest), and their binding energies by up to 7%, though the cases that depend most on the k-mesh weren't among them. In 4 cases VASP, on the same structures, differed by up to 0.02 eV in the barrier (at most 8%) and up to 0.13 eV in the binding energy (29% of that one).", "definitions": "A minimum counts if the guest has pulled none of the sheet's atoms from its place and lies within 3.1 Å of the defect's axis, or else only where no other was found. A landing is the lowest such one that an atom dropped from that side relaxed into, which can lie within the sheet, or at which the proposed paths stopped at over 0.5 Å from the middle on that side, if the way from there has the same top. A barrier is the path's top over that landing, so it leaves out the energy to get away again afterwards. The binding energy is the free atom's and the empty sheet's, less that of the deepest minimum that counts, which needn't lie on the path. A height is over the sheet's middle plane, as that lies about the atom. The solid metal is bcc Mo.", "empty_sheet": {"cell": "C66F6", "unstrained_lattice_constant_A": 2.455, "faces_are_alike": true, "widest_straight_channel_radius_to_the_nuclei_A": 1.74, "buckling_A": 0.48, "cell_moment_muB": {"r²SCAN+rVV10": 0.0, "HSE06+rVV10": 0.0, "rev-vdW-DF2": 0.0, "RPBE": 0.0}, "work_function_of_the_upper_face_eV": 4.32, "about": "This is the lowest form that was found from starts near the plain cut. One whose atoms have hopped to other sites could be lower.", "largest_move_as_the_opening_relaxed_A": 0.26}, "free_atom_moment_muB": {"r²SCAN+rVV10": 6.0, "HSE06+rVV10": 6.0, "rev-vdW-DF2": 6.0, "RPBE": 6.0}, "outcome": "A trap lies on the path, out of which the atom has to climb about 6.3 eV in r²SCAN+rVV10, more than the barrier from above. The highest hop stays outside the sheet, on one face, so the crossing itself is easier than the barrier.", "energies": {"barrier_from_above_eV": {"r²SCAN+rVV10": 0.96, "HSE06+rVV10": 1.26, "rev-vdW-DF2": 0.87, "RPBE": 0.91}, "binding_energy_eV": {"r²SCAN+rVV10": 0.64, "HSE06+rVV10": 0.67, "rev-vdW-DF2": 0.96, "RPBE": 0.22}, "top_over_the_free_atom_eV": {"r²SCAN+rVV10": 0.32, "HSE06+rVV10": 0.59, "rev-vdW-DF2": -0.09, "RPBE": 0.7}, "deepest_minimum_over_the_solid_metal_eV": {"r²SCAN+rVV10": 5.35}, "top_over_the_solid_metal_eV": {"r²SCAN+rVV10": 6.31}, "deepest_minimum_over_an_adatom_on_the_perfect_sheet_eV": {"r²SCAN+rVV10": -0.34, "HSE06+rVV10": -0.4, "rev-vdW-DF2": -0.6, "RPBE": -0.39}, "top_over_an_adatom_on_the_perfect_sheet_eV": {"r²SCAN+rVV10": 0.61, "HSE06+rVV10": 0.86, "rev-vdW-DF2": 0.26, "RPBE": 0.52}}, "agreement": {"barrier_from_above": "The 4 functionals span 0.39 eV (41% of r²SCAN+rVV10's value), and agree on the sign.", "binding_energy": "The 4 functionals span 0.74 eV (116% of r²SCAN+rVV10's value), and agree on the sign.", "top_over_the_free_atom": "The 4 functionals span 0.79 eV (247% of r²SCAN+rVV10's value), and differ in sign."}, "landing_from_above": {"height_A": 2.0, "nearest_neighbours_A": {"C": [2.05, 2.41, 2.43]}, "guest_hirshfeld_moment_muB": 3.83, "guest_bader_charge_e": 0.76, "largest_move_of_a_sheet_atom_A": 0.3, "cell_moment_muB": {"r²SCAN+rVV10": 4.0, "HSE06+rVV10": 4.0, "rev-vdW-DF2": 4.0, "RPBE": 4.0}, "work_function_of_the_upper_face_eV": 3.76}, "top_of_the_path": {"height_A": -1.91, "nearest_neighbours_A": {"C": [2.04, 2.45], "F": [2.09]}, "guest_hirshfeld_moment_muB": 3.41, "guest_bader_charge_e": 1.0, "largest_move_of_a_sheet_atom_A": 0.43, "cell_moment_muB": {"r²SCAN+rVV10": 4.0, "HSE06+rVV10": 4.0, "rev-vdW-DF2": 4.0, "RPBE": 4.0}, "work_function_of_the_upper_face_eV": 4.39, "energy_of_bending_the_sheet_alone_eV": 2.38}, "lower_minimum_with_an_atom_of_the_sheet_out_of_its_place": {"under_the_deepest_that_counts_eV": 5.34, "height_A": -0.01, "from_the_axis_A": 1.04, "nearest_neighbours_A": {"F": [1.9, 1.9, 2.29, 2.29], "C": [2.03, 2.04]}, "sheet_bonds_opened": ["C–F from 1.33 to 2.79 Å", "C–F from 1.33 to 2.75 Å"]}, "path": {"about": "From above to below, in r²SCAN+rVV10, without the finer mesh. Energies count from the landing from above, and the images' include the smearing's entropy.", "steps": [{"minimum_eV": 0.0, "height_A": 2.0, "nearest_neighbours_A": {"C": [2.05, 2.41, 2.43]}}, {"hop": "climbed", "top_eV": 0.96, "images_height_A": [2.0, 1.91, 1.75, 1.44, 1.2, 1.24], "images_eV": [0.0, 0.96, -0.23, -1.01, -2.76, -2.89], "images_cell_moment_muB": [4.0, 4.0, 2.0, 2.0, 2.0, 2.0]}, {"minimum_eV": -2.89, "height_A": 1.24, "nearest_neighbours_A": {"F": [1.88], "C": [1.95, 2.1, 2.33, 2.34]}}, {"hop": "climbed", "top_eV": -2.4, "images_height_A": [1.24, 0.72, 0.22, 0.03, -0.01], "images_eV": [-2.89, -2.4, -3.86, -5.2, -5.34], "images_cell_moment_muB": [2.0, 2.0, 2.0, 2.0, 2.0]}, {"minimum_eV": -5.34, "height_A": -0.01, "nearest_neighbours_A": {"F": [1.9, 1.9, 2.29, 2.29], "C": [2.03, 2.04]}}, {"hop": "not climbed, as it looked far lower than the highest"}, {"minimum_eV": -2.89, "height_A": -1.24, "nearest_neighbours_A": {"F": [1.88], "C": [1.95, 2.1, 2.33, 2.34]}}, {"hop": "climbed", "top_eV": 0.96, "images_height_A": [-1.24, -1.25, -1.64, -1.91, -2.0], "images_eV": [-2.89, -2.57, -0.5, 0.96, 0.0], "images_cell_moment_muB": [2.0, 2.0, 2.0, 4.0, 4.0]}, {"minimum_eV": 0.0, "height_A": -2.0, "nearest_neighbours_A": {"C": [2.05, 2.41, 2.43]}}], "crosses_this_far_from_the_axis_A": 1.1}, "structures": {"about": "Cartesian positions in Å, from r²SCAN+rVV10, of the guest and of 24 of the sheet's atoms about its way.", "cell": [[14.728, 0.0, 0.0], [-7.364, 12.755, 0.0], [0.0, 0.0, 14.0]], "empty": ["C 0.00 2.94 0.24", "C 2.47 -2.84 0.01", "C 3.69 -3.55 -0.11", "C 2.54 -1.47 0.24", "C 2.54 1.47 -0.24", "C 3.69 0.72 -0.01", "C 1.23 3.56 0.01", "C 2.47 2.84 -0.01", "C 3.69 -0.72 0.01", "C 4.92 -1.42 -0.11", "C 4.92 1.42 0.11", "C -2.47 -2.84 0.01", "C -1.23 -3.56 -0.01", "C -2.54 -1.47 0.24", "C -2.54 1.47 -0.24", "C 1.23 -4.97 0.11", "C 0.00 -2.94 -0.24", "C 1.23 -3.56 -0.01", "F -1.50 -0.87 0.82", "F -1.50 0.87 -0.82", "F 0.00 1.74 0.82", "F 1.50 0.87 -0.82", "F 1.50 -0.87 0.82", "F 0.00 -1.74 -0.82"], "landing_from_above": ["Mo 0.01 -2.58 2.07", "C 0.00 2.94 0.22", "C 2.48 -2.84 0.17", "C 3.70 -3.55 -0.03", "C 2.57 -1.46 0.28", "C 2.54 1.47 -0.28", "C 3.70 0.72 -0.06", "C 1.23 3.55 -0.02", "C 2.47 2.84 -0.05", "C 3.70 -0.71 0.00", "C 4.92 -1.42 -0.12", "C 4.92 1.42 0.04", "C -2.48 -2.84 0.17", "C -1.24 -3.56 0.23", "C -2.57 -1.46 0.29", "C -2.54 1.47 -0.27", "C 1.23 -4.97 0.18", "C 0.00 -2.82 0.04", "C 1.24 -3.55 0.24", "F -1.52 -0.81 0.86", "F -1.50 0.86 -0.84", "F 0.00 1.73 0.80", "F 1.50 0.86 -0.84", "F 1.52 -0.81 0.85", "F 0.00 -1.85 -0.94"], "top_of_the_path": ["Mo 2.01 -1.29 -1.89", "C -0.01 2.93 0.28", "C 2.46 -2.85 0.02", "C 3.69 -3.55 -0.04", "C 2.44 -1.41 0.10", "C 2.54 1.49 -0.27", "C 3.70 0.73 -0.18", "C 1.22 3.56 0.06", "C 2.46 2.85 0.00", "C 3.68 -0.71 -0.20", "C 4.91 -1.42 -0.18", "C 4.92 1.43 -0.02", "C -2.47 -2.85 0.06", "C -1.23 -3.56 0.10", "C -2.53 -1.46 0.19", "C -2.54 1.48 -0.30", "C 1.23 -4.98 0.15", "C 0.00 -2.94 0.05", "C 1.23 -3.57 0.10", "F -1.45 -0.84 0.66", "F -1.50 0.91 -0.91", "F -0.02 1.72 0.83", "F 1.44 0.90 -0.81", "F 1.63 -0.86 1.07", "F 0.09 -1.77 -1.24"]}, "run_times": ["relaxation with r²SCAN+rVV10 in our DFT code (2 atoms): 4 s on 8 vCPUs (AMD EPYC).", "starting structures, relaxed by the learned potential PET-MAD-S 1.6 (72 atoms): 56 s on 4 vCPUs (AMD EPYC).", "r²SCAN+rVV10 relaxations in our DFT code, with searches for lower electronic states, 18 runs (72 to 73 atoms): 156 to 887 s each on 16 vCPUs (AMD EPYC).", "a search for resting places and paths, by the learned potential PET-MAD-S 1.6 (73 atoms): 726 s on 8 vCPUs (Intel Xeon).", "r²SCAN+rVV10 climbing elastic band in our DFT code, with a search for lower electronic states at its top, 3 runs (73 atoms): 1,238 to 1,391 s each on 16 vCPUs (AMD EPYC).", "single points in our DFT code, with searches for lower electronic states, by r²SCAN+rVV10, rev-vdW-DF2, RPBE, 4 runs (1 to 73 atoms): 42 to 565 s each on 16 vCPUs (AMD EPYC, Intel Xeon).", "HSE06+rVV10 single point in our DFT code, started from r²SCAN+rVV10's, with searches for lower electronic states, 3 runs (1 to 73 atoms): 19 to 41 s each on one H200.", "single points in our DFT code, with searches for lower electronic states, by r²SCAN+rVV10 (72 atoms): 166 s on 16 vCPUs (AMD EPYC).", "HSE06+rVV10 single point in our DFT code, started from r²SCAN+rVV10's, with searches for lower electronic states (72 atoms): 44 s on one H100.", "r²SCAN+rVV10 relaxation of the solid metal in our DFT code (1 atoms): 11 s on 8 vCPUs (AMD EPYC)."]}